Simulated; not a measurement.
{"formula": "W2RuB2", "space_group": "P4/mnc", "property": "plasma frequency and Fermi velocity", "method": {"name": "r²SCAN", "program": "The DFT code and BoltzTraP2 26.3.1", "known_error": "In our tests on 28 metals, its plasma frequencies missed the measured ones by 13% in the median and were mostly too high, most of all in the magnets Fe and FeSn, at 1.7 and 2.6 times the measured."}, "notes": ["BoltzTraP2 interpolated the bands from 1518 irreducible k-points. The sums over the Fermi surface are at 300 K, without spin–orbit coupling. The plasma frequency is Drude's, unscreened. All electrons are taken to have one mean free path λ, which isn't calculated. Correlations that make electrons heavier are left out."], "caution": "The crystal's structure or ground state is in some doubt; see the notes after the results.", "values": {"plasma_frequency_eV": 2.42, "rms_fermi_velocity_1e5_m_per_s": 3.01, "resistivity_times_mean_free_path_1e-16_ohm_m2": 28.3, "lowest_plasma_frequency_eV": 2.13, "highest_plasma_frequency_eV": 2.9, "resistivity_times_mean_free_path_along_best_axis_1e-16_ohm_m2": 21.4, "resistivity_times_mean_free_path_along_worst_axis_1e-16_ohm_m2": 33.7}, "structure": {"cell": {"a": 5.864, "c": 6.427}, "sites": [["W", "8h", 0.1572, 0.3081, 0], ["Ru", "4e", 0, 0, 0.2895], ["B", "8g", 0.1128, 0.6128, 0.25]], "relaxed_in": "r²SCAN", "starting_structure": "a calculated one from the Open Quantum Materials Database"}, "ground_state": {"method": "r²SCAN", "program": "dft", "energy_above_hull_meV_per_atom": 5, "magnetic_order": "none"}, "notes_on_the_results": {"notes": ["The plasma frequency is 2.13 eV in the ab plane and 2.90 along c, with a root mean square of 2.42. On their own k-mesh, these sums have 0.27 states per eV and atom at the Fermi level.", "The resistivity times λ is 33.7 × 10⁻¹⁶ Ω m² in the ab plane and 21.4 along c, with a harmonic mean of 28.3.", "The remaining notes are on the crystal's structure and ground state.", "The crystal lies 5 meV per atom above another structure of this formula, one built by analogy with a form of Mo₂RuB₂, in space group Pnnm."]}, "run_times": {"this_property": ["r²SCAN single point with band energies, 10 runs (20 atoms, 192 k-points): from 8 s (bands at 231 k-points) to 59 s (bands at 759 k-points) on 16 vCPUs, summing to 5.4 min.", "BoltzTraP2, band interpolation and Boltzmann transport, 5 runs (20 atoms, 8 bands): from 3 s (45 irreducible k-points) to 21 s (1,518 irreducible k-points) on 4 vCPUs (AMD EPYC), summing to 36 s.", "Together these used 88 vCPU-minutes."]}}